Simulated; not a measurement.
{"formula": "Au2SbAs", "space_group": "R-3m", "property": "Bader charges", "method": {"name": "r²SCAN, with Bader's analysis of the density", "program": "our DFT code", "known_error": "In our tests on over 100 crystals, our DFT code's and VASP's mean charges of an element differed by 0.01 e in the median, and by about 0.3 e at most, in perchlorates, where our DFT code's match a calculation with all the electrons."}, "notes": ["A Bader charge is not an oxidation state: in a salt it's usually smaller, and in an alloy it also counts how the atoms share the space.", "Our own script averages the atoms' charges, and gives any maximum of the density on a bond between two like atoms of a non-metal or metalloid to those atoms.", "Electrons between the atoms, as in an electride, count as an atom's unless the density has a maximum there.", "The values leave out spin–orbit coupling."], "values": {"mean_charges_e": {"Au": -0.38, "Sb": 0.65, "As": 0.1}, "mean_basin_volumes_Å3": {"Au": 22.3, "Sb": 21.8, "As": 18.6}}, "structure": {"cell": {"a": 3.946, "c": 18.901}, "sites": [["Au", "6c", 0, 0, 0.2434], ["Sb", "3a", 0, 0, 0], ["As", "3b", 0, 0, 0.5]], "relaxed_in": "r²SCAN", "starting_structure": "a calculated one from the Alexandria database"}, "ground_state": {"method": "r²SCAN", "program": "our DFT code", "energy_above_hull_meV_per_atom": 113, "magnetic_order": "none"}, "notes_on_the_results": {"notes": ["The remaining notes are on the crystal's structure and ground state.", "The crystal's relaxation began in space group C2/m with 4 atoms in the primitive cell, and ended within 0.03 Å of the higher symmetry of space group R-3m."]}, "run_times": {"this_property": ["Our DFT code, r²SCAN single point with Bader charges (4 atoms, 2,601 k-points): 16 s on 16 vCPUs (AMD EPYC)."]}}